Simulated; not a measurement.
{"formula": "Sr3Ge2O7", "space_group": "I4/mmm", "property": "quasiparticle band gap", "method": {"name": "G₀W₀ from r²SCAN, without phonons or spin–orbit coupling, but for the values that name the coupling", "program": "dft", "known_error": "In our tests on 25 oxides such as SnO₂, CaO and LaAlO₃, G₀W₀ from r²SCAN missed 12 measured band gaps by 0.4 eV on average, either way, and lay 0.3 above 13 edges of absorption."}, "notes": ["For the gap with spin–orbit coupling, each band edge is moved as the coupling moves it in r²SCAN.", "Excitons absorb light below this gap: by some tens of meV in a covalent semiconductor, by up to several tenths of an eV in an oxide, and by 1 to 4 eV where molecular ions or separate groups, such as NO₂⁻ or VO₄³⁻, hold them.", "The DFT code gives the quasiparticle levels, and our own scripts extrapolate them in plane waves and k-points and interpolate them onto a denser mesh of k-points.", "Coordinates of k are in the reciprocal axes of the conventional cell."], "structure": {"cell": {"a": 3.823, "c": 19.938}, "sites": [["Sr", "2a", 0, 0, 0], ["Sr", "4e", 0, 0, 0.1838], ["Ge", "4e", 0, 0, 0.404], ["O", "2b", 0, 0, 0.5], ["O", "4e", 0, 0, 0.3094], ["O", "8g", 0, 0.5, 0.0947]], "relaxed_in": "r²SCAN", "starting_structure": "a calculated one from the Open Quantum Materials Database"}, "values": {"band_gap_eV": 4.01, "gap_type": "indirect", "valence_top_at": "zone-boundary point k = (0.5, 0.5, 0)", "conduction_bottom_at": "Γ", "least_direct_gap_eV": 4.58, "least_direct_gap_at": "Γ", "numerical_error_eV": 0.07, "quasiparticle_weight_at_valence_top": 0.78, "quasiparticle_weight_at_conduction_bottom": 0.83, "gap_between_the_same_states_in_r²SCAN_eV": 2.32, "gap_between_the_same_states_with_bare_exchange_eV": 11.7, "band_gap_with_spin_orbit_eV": 4.01, "least_direct_gap_with_spin_orbit_eV": 4.55}, "ground_state": {"method": "r²SCAN", "program": "dft", "energy_above_hull_meV_per_atom": 76, "band_gap_eV": 2.32, "magnetic_order": "none"}, "notes_on_the_results": {"notes": ["On 72 k-points, with the screening and the empty bands cut off at 100 eV, G₀W₀'s gap is an unconverged 3.82 eV. Extrapolating the mesh, from 36 and 72 points, changes that by −0.01 eV. Extrapolating the basis, by runs with harder PAW files and cutoffs of up to 260 eV on a coarser mesh, and by a remainder that is fitted to higher cutoffs in small cells, changes it by +0.20 eV. The numerical error is about ±0.07 eV, mostly from the basis.", "Spin–orbit coupling changes r²SCAN's gap by under 0.02 eV."]}, "run_times": {"this_property": ["G₀W₀@r²SCAN quasiparticle energies with their ground state, 4 runs (12 atoms): from 19 s (16 k-points, 381 bands, 100 eV screening cutoff) to 62 s (16 k-points, 751 bands, 165 eV screening cutoff) on 4 vCPUs (AMD EPYC), summing to 2.5 min.", "G₀W₀@r²SCAN quasiparticle energies with their ground state, 2 runs (12 atoms): 12 s (72 k-points, 381 bands, 100 eV screening cutoff) and 53 s (16 k-points, 1,437 bands, 260 eV screening cutoff) on 16 vCPUs (AMD EPYC).", "r²SCAN single point with band energies (12 atoms, 72 k-points, bands at 10 k-points): 8 s on 4 vCPUs (Intel Xeon 6975P-C).", "r²SCAN+SOC single point with band energies (12 atoms, 72 k-points, with a search for the band edges over many further k-points): 9 s on 16 vCPUs (Intel Xeon).", "Together these used 30 vCPU-minutes."]}}